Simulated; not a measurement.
{"formula": "C7H7Br", "space_group": "P2_1", "property": "effective masses", "method": {"name": "r²SCAN+rVV10 without spin–orbit coupling or phonons, as the bare bands' conductivity masses, averaged over each edge's carriers at 300 K", "program": "The DFT code and BoltzTraP2 26.3.1", "known_error": "We have no test on crystals of molecules or on bands as narrow as its electrons', whose masses depend strongly on the functional, and whose real carriers often hop as small polarons."}, "notes": ["A carrier's mass is the harmonic mean over directions.", "The distance to the next band is the least at one k-point, among the states within 0.1 eV of the edge.", "Spin–orbit coupling splits a degenerate valence top, and can make the holes' density-of-states mass lighter.", "Values are capped at 50 mₑ. A heavier mass is only rough, and the interpolation's noise can make it far too light.", "Coordinates of k are in the reciprocal axes of the conventional cell.", "The remaining notes are on the crystal's structure and ground state.", "In a crystal of molecules, the gap in r²SCAN+rVV10 was typically 35 to 45% narrower than by G₀W₀ in our tests."], "structure": {"cell": {"a": 4.42, "b": 7.616, "c": 9.304, "beta": 95.1}, "sites": [["C", "2a", -0.0018, 0, 0.1764], ["C", "2a", 0.0285, 0.4705, 0.6778], ["C", "2a", 0.1369, 0.0729, 0.4254], ["C", "2a", 0.1891, 0.1313, 0.1336], ["C", "2a", 0.33, 0.2029, 0.3828], ["C", "2a", 0.3571, 0.2334, 0.2365], ["C", "2a", 0.4381, 0.8727, 0.8092], ["H", "2a", 0.113, 0.0521, 0.5392], ["H", "2a", 0.1334, 0.422, 0.9041], ["H", "2a", 0.1806, 0.3694, 0.6455], ["H", "2a", 0.2086, 0.1545, 0.0198], ["H", "2a", 0.2262, 0.883, 0.7409], ["H", "2a", 0.3939, 0.8631, 0.9221], ["H", "2a", 0.4628, 0.2813, 0.463], ["Br", "2a", 0.37, 0.6095, 0.2083]], "relaxed_in": "r²SCAN+rVV10", "starting_structure": "a measured one from the Crystallography Open Database"}, "values": {"electron_mass_mₑ": 3.5, "electron_masses_by_direction_mₑ": {"along b": 2.4, "at 3° from a": 2.8, "at 3° from the normal to the ab plane": 11}, "electron_density_of_states_mass_mₑ": 4.7, "effective_density_of_conduction_states_at_300_K_per_cm3": 2.6e+20, "conduction_bottom_at": "zone-boundary point k = (0, 0, 0.5)", "distance_to_the_next_conduction_band_eV": 0.0, "hole_mass_mₑ": 1.4, "hole_masses_by_direction_mₑ": {"along b": 0.91, "along a": 0.92, "normal to the ab plane": "over 50"}, "hole_density_of_states_mass_mₑ": 3.9, "effective_density_of_valence_states_at_300_K_per_cm3": 1.9e+20, "valence_top_at": "zone-boundary point k = (0.5, 0.5, 0)", "distance_to_the_next_valence_band_eV": 0.0}, "ground_state": {"method": "r²SCAN+rVV10", "program": "dft", "energy_above_hull_meV_per_atom": 122, "magnetic_order": "none"}, "notes_on_the_results": {"notes": ["Holes, whose edge lies at the zone-boundary point k = (0.5, 0.5, 0): 0.91 mₑ along b, 0.92 along a and 580 normal to the ab plane, with a harmonic mean of 1.37. Their density-of-states mass, with all bands and valleys, is 3.87 mₑ. Two bands meet at the edge, to within 5 meV.", "The remaining notes are on the crystal's structure and ground state.", "Its volume ends 7% smaller than in the measured structure from which it began. The calculation leaves out thermal and zero-point expansion."]}, "run_times": {"this_property": ["r²SCAN+rVV10 single point with band energies, 7 runs (30 atoms, 45 k-points): from 7 s (bands at 1 k-point) to 28 s (bands at 320 k-points) on 16 vCPUs, summing to 2.0 min.", "BoltzTraP2, band interpolation and Boltzmann transport (30 atoms, 4 bands, 658 irreducible k-points): 23 s on 4 vCPUs (AMD EPYC).", "Together these used 34 vCPU-minutes."]}}